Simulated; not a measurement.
{"molecule": "PtCl2(tmeda)", "what": "The cross section and rate for the ionisation of dichloro(tetramethylethylenediamine)platinum by electrons, with its polarisability, in the gas", "formula": "C6H16Cl2N2Pt", "ligands": {"tmeda": "tetramethylethylenediamine"}, "about": "Each species is calculated as one molecule in vacuum, in its lowest form found. Molecules are chosen to fill series, and some have never been made.", "series": ["The ions of MCl2(tmeda), in the gas", "The ions of PtCl2L (L neutral), in the gas"], "method": {"structure": "The lowest form found of the neutral, a singlet, from starts that the learned potential OrbMol-v2 proposed. It was relaxed in ωB97X-D3(BJ), in PySCF.", "cross_section": "The binary-encounter-Bethe (BEB) model of Kim and Rudd (Phys. Rev. A 50, 3954), a formula with no fitted constant, on the binding and kinetic energies of Hartree–Fock orbitals from PySCF 2.15.1. Those are in def2-TZVP. The level with the largest share (87%) of the orbital that ωB97X-D3(BJ)'s ion lacks is moved to ωB97M-V's vertical ionisation energy, as is any that lies above that, and the others keep Hartree–Fock's energies, which are often too deep. The rates depend strongly on those levels, so they're rougher than the peak. It's the total over all the ions that a collision gives, but leaves out excitation followed by autoionisation. Orbitals of like energies are listed together. Atoms beyond Ne have that basis uncontracted, and SBKJC core potentials, after Huo and Kim (Chem. Phys. Lett. 319, 576). Ionisation from those cores is left out.", "on_G₀W₀'s_levels": "The same sum, on ωB97X-D3(BJ)'s orbitals in that basis, with their binding energies from PySCF's G₀W₀ (density-fitted, by analytic continuation), and with no level moved. Each estimates a band of the photoelectron spectrum, without spin–orbit coupling, though beyond about 20 eV a real band often breaks up into satellites. Levels that DFT puts deeper than 40 eV only keep DFT's energies, and are marked so. A level's make-up is Löwdin's, in the free atoms' orbitals.", "dipole_and_polarisability": "ωB97M-V without its VV10 term, in PySCF, with all electrons in x2c-TZVPPall and diffuse functions. The polarisability is the electronic part alone, from the dipole in small static fields."}, "checks_against_measurements": ["On 1 measured peak cross section of a transition metal's compound, BEB on Hartree–Fock's levels is off by 0.30 Å² (2.0%), but that is too few to judge. BEB on G₀W₀'s levels is off by 9.7%.", "The rates, and the cross sections away from the peak, aren't checked.", "On 23 measured first photoelectron bands of transition metals' compounds (mostly closed shells), G₀W₀ is off by a mean of 0.25 eV (2.6%) and at most 0.7 eV, which passes the limit of 5% that was set beforehand. Their deeper levels aren't checked.", "On 16 measured polarisabilities (of hydrides, halides, three metallocenes and OsO4), ωB97M-V is off by a mean of 0.31 Å³ (3.6%), which passes the limit of 6% that was set beforehand, as do its trends. It had no case like this one, so this counts as unchecked."], "vertical_ionisation_energy_eV": {"ωB97M-V": 7.81, "PBE0-D3(BJ)": 7.53, "r²SCAN-D4": 7.31, "B2GP-PLYP-D3(BJ)": 7.83}, "Hartree–Fock_orbitals_[binding_eV,kinetic_eV,electrons]": [[9.4, 38.4, 2, "moved to the ionisation energy"], [9.6, 38.9, 4], [9.9, 26.0, 2], [10.0, 51.8, 2], [11.5, 32.4, 4], [12.3, 48.8, 4], [13.4, 49.5, 2], [13.7, 39.3, 2], [14.1, 39.0, 2], [14.5, 36.1, 4], [15.0, 34.4, 4], [15.1, 30.2, 2], [15.6, 30.7, 2], [16.0, 28.0, 2], [16.4, 30.1, 4], [17.6, 32.7, 2], [18.2, 32.3, 4], [19.0, 32.3, 2], [19.7, 28.5, 4], [22.7, 37.9, 2], [24.0, 38.3, 2], [25.6, 38.3, 2], [26.9, 16.5, 4], [27.0, 35.7, 4], [29.1, 38.5, 2], [34.8, 47.7, 2], [35.6, 45.0, 2], [70.6, 63.9, 6], [120.7, 49.0, 2], [307.2, 435.9, 12], [425.8, 602.0, 4]], "BEB_cross_section_Å²": {"8 eV": 0.0373, "10 eV": 0.572, "12 eV": 2.09, "15 eV": 5.16, "20 eV": 11.7, "30 eV": 21.7, "50 eV": 30.3, "70 eV": 32.2, "100 eV": 31.5, "200 eV": 25.2, "500 eV": 14.8, "1000 eV": 9.01}, "its_peak": {"eV": 76, "Å²": 32.3}, "BEB_rate_coefficient_for_Maxwellian_electrons_m³_per_s": {"kT = 2 eV": {"value": 1.1e-15, "with_the_methods'_highest_and_lowest_ionisation_energies": [1.1e-15, 1.3e-15]}, "kT = 3 eV": {"value": 7.7e-15, "with_the_methods'_highest_and_lowest_ionisation_energies": [7.6e-15, 8.3e-15]}, "kT = 5 eV": {"value": 4.5e-14, "with_the_methods'_highest_and_lowest_ionisation_energies": [4.5e-14, 4.7e-14]}, "kT = 10 eV": {"value": 2.2e-13, "with_the_methods'_highest_and_lowest_ionisation_energies": [2.2e-13, 2.3e-13]}}, "on_G₀W₀'s_levels": {"G₀W₀_levels_[binding_eV,kinetic_eV,electrons,make-up]": [[8.0, 45.1, 2, "57% Cl 3p, 42% Pt 5d"], [8.2, 45.7, 4, "54% Cl 3p, 42% Pt 5d"], [8.3, 52.1, 2, "74% Pt 5d"], [9.2, 26.0, 2, "95% Cl 3p"], [10.4, 39.6, 4, "48% Cl 3p, 44% Pt 5d"], [10.5, 35.1, 4, "56% Cl 3p, 20% N 2p"], [11.1, 42.3, 2, "56% Pt 5d, 38% Cl 3p"], [12.7, 37.1, 2, "24% C 2p, 20% N 2p"], [12.7, 40.1, 2, "27% Pt 5d"], [13.5, 36.3, 4, "51% C 2p, 30% H 1s"], [13.9, 36.9, 2, "49% C 2p, 25% H 1s"], [14.1, 31.5, 4, "55% C 2p, 38% H 1s"], [14.5, 31.5, 2, "57% C 2p, 34% H 1s"], [15.0, 28.4, 2, "59% C 2p, 35% H 1s"], [15.3, 30.9, 4, "59% C 2p, 29% H 1s"], [16.2, 34.1, 2, "45% C 2p, 25% H 1s"], [16.7, 33.2, 4, "46% C 2p, 25% N 2p"], [17.3, 33.0, 2, "49% C 2p, 28% N 2p"], [17.9, 29.1, 4, "50% C 2p, 22% H 1s"], [20.3, 38.9, 2, "31% H 1s, 26% C 2p"], [21.4, 38.9, 2, "31% H 1s, 25% C 2s"], [22.5, 17.1, 2, "87% Cl 3s"], [22.5, 38.9, 2, "38% C 2s, 25% H 1s"], [22.8, 19.6, 2, "71% Cl 3s"], [23.7, 35.4, 4, "41% C 2s, 26% H 1s"], [25.4, 39.6, 2, "49% C 2s"], [29.7, 48.7, 2, "46% N 2s, 22% C 2s"], [30.3, 45.7, 2, "41% N 2s, 28% C 2s"], [62.7, 64.5, 6, "99% Pt 5p", "DFT's"], [108.6, 50.2, 2, "99% Pt 5s", "DFT's"], [281.1, 435.5, 12, "99% C 1s", "DFT's"], [394.7, 601.5, 4, "100% N 1s", "DFT's"]], "BEB_cross_section_Å²": {"8 eV": 0.00336, "10 eV": 1.41, "12 eV": 3.85, "15 eV": 8.19, "20 eV": 16.2, "30 eV": 27.7, "50 eV": 36.8, "70 eV": 38.4, "100 eV": 37.0, "200 eV": 29.1, "500 eV": 17.0, "1000 eV": 10.2}, "its_peak": {"eV": 71, "Å²": 38.4}, "BEB_rate_coefficient_for_Maxwellian_electrons_m³_per_s": {"kT = 2 eV": 1.9e-15, "kT = 3 eV": 1.2e-14, "kT = 5 eV": 6.5e-14, "kT = 10 eV": 2.9e-13}, "agreement": "Its first level, at 7.98 eV, is 1% below ωB97M-V's vertical ionisation energy without its spin–orbit shift. Its peak is 19% above that on Hartree–Fock's levels, and its rate at kT = 3 eV is 59% above theirs."}, "in_ωB97M-V": {"dipole_moment_D": 11.37, "mean_polarisability_Å³": 23.1}, "atoms_in_ωB97X-D3(BJ)_Å": "Pt 0.000 0.000 0.000; Cl -1.564 -0.790 -1.463; Cl 1.612 0.021 -1.616; C 2.062 1.989 0.919; N 1.343 0.792 1.415; C 2.338 -0.240 1.783; C 0.507 1.179 2.580; C -0.583 0.155 2.817; N -1.386 -0.047 1.583; C -2.103 -1.339 1.680; C -2.381 1.035 1.403; H 2.672 1.698 0.057; H 1.330 2.737 0.589; H 2.694 2.405 1.722; H 2.878 -0.531 0.874; H 3.040 0.159 2.536; H 1.831 -1.126 2.182; H 0.063 2.158 2.354; H 1.134 1.298 3.481; H -0.140 -0.815 3.081; H -1.235 0.463 3.654; H -2.688 -1.485 0.766; H -1.369 -2.152 1.755; H -2.759 -1.338 2.569; H -3.107 1.028 2.236; H -2.895 0.867 0.449; H -1.877 2.007 1.359", "run_times": ["ωB97X-D3(BJ) relaxations of a neutral species, with its vibrations, and its single points in four functionals and with spin–orbit coupling, and its ions at that structure, its Hartree–Fock orbitals and its dipole in small fields, in PySCF (27 atoms): 1,960 s on 16 vCPUs (AMD EPYC).", "ωB97X-D3(BJ) single points of a neutral and its cation, with the neutral's Hartree–Fock orbitals and G0W0 levels, in PySCF (27 atoms): 428 s on 16 vCPUs (Intel Xeon)."]}